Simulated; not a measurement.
{"formula": "Sr2Ca8Mg", "space_group": "C2/m", "property": "relaxed structure and formation energy", "method": {"name": "r²SCAN", "program": "dft", "known_error": "On alloys and other crystals with few anions or none in our tests, it missed measured formation enthalpies by 0.05 eV per atom and volumes by 1.5% on average. Its competing phases and elements may have used any of our builds. Put on one zero, their energies agreed within 0.13 meV per atom in nine of ten, but about one magnetic run in fifty ended in another state."}, "notes": ["A learned potential took the relaxation's first steps, and DFT finished it. No distortion of lower symmetry was looked for, except any that an order of spins or orbitals brings, so the crystal may be unstable against one.", "The hull is built from a list of measured and predicted phases of these elements, in the same method. Most of those were relaxed by a learned potential and then loosely by DFT, which in a few left the potential's cell as it was.", "The states at the Fermi level are averaged over about 0.1 eV.", "A label such as Ca1 counts that element's sites, in the structure's order.", "The formation energy is relative to fcc Sr (ferromagnetic in r²SCAN, unlike the real metal; the moments lower that metal by about 8 meV per Sr atom), fcc Ca and hcp Mg.", "Our list of phases has no other structure of this formula, so none was compared."], "caution": "Some of these results are doubtful; see the notes after them.", "values": {"formation_energy_eV_per_atom": 0.026, "energy_above_hull_meV_per_atom": 46, "cohesive_energy_eV_per_atom": 1.97, "band_gap_eV": 0.0, "states_at_fermi_level_per_eV_per_atom": 0.87, "unenhanced_sommerfeld_coefficient_mJ_per_K2_per_mol_of_atoms": 2.04, "density_g_per_cm3": 1.82, "volume_Å3_per_atom": 43.18, "magnetic_order": "ferromagnetic", "kind_of_order_is_decided_in_this_method": false, "dimensions_of_bonding": 3, "is_polar": false, "nearest_neighbours_Å": {"Ca–Mg": 3.43, "Ca–Ca": 3.71, "Sr–Ca": 3.86}, "neighbours": {"Sr": "11 Ca at 3.86 to 4.47 Å and 2 Sr at 4.03 Å", "Ca1": "1 Mg at 3.50 Å, 9 Ca at 3.76 to 4.33 Å and 3 Sr (1 at 3.99 and 2 at 4.47 Å)", "Ca2": "1 Mg at 3.43 Å, 6 Ca at 3.71 to 4.11 Å and 3 Sr (2 at 3.86 and 1 at 4.00 Å)", "Ca3": "7 Ca at 3.71 to 4.04 Å and 4 Sr (1 at 3.90, 2 at 4.22 and 1 at 4.35 Å)", "Ca4": "2 Mg at 3.71 Å, 10 Ca at 3.79 to 4.19 Å and 1 Sr at 3.98 Å", "Mg": "8 Ca (2 at 3.43, 2 at 3.50 and 4 at 3.71 Å) [cube]"}, "lowest_mixture_of_other_formulas": [{"formula": "Ca", "share_of_atoms": 0.591}, {"formula": "Sr2Ca", "space_group": "P-3m1", "share_of_atoms": 0.273, "formation_energy_eV_per_atom": -0.01, "structure_is_from": "our own calculations"}, {"formula": "CaMg2", "space_group": "P6_3/mmc", "share_of_atoms": 0.136, "formation_energy_eV_per_atom": -0.131, "structure_is_from": "the Materials Project"}], "energy_above_that_mixture_meV_per_atom": 46}, "structure": {"cell": {"a": 20.458, "b": 6.126, "c": 7.598, "beta": 94.01}, "sites": [["Sr", "4i", 0.2761, 0, 0.3472], ["Ca", "4i", 0.0845, 0, 0.417], ["Ca", "4i", 0.1607, 0, 0.8993], ["Ca", "4i", 0.3545, 0, 0.8301], ["Ca", "4i", 0.4649, 0, 0.2525], ["Mg", "2a", 0, 0, 0]], "relaxed_in": "r²SCAN", "before_relaxation": {"source": "a calculated one from the Alexandria database", "space_group": "C2/m", "cell": {"a": 20.231, "b": 6.065, "c": 7.586, "beta": 94.36}, "sites": [["Sr", "4i", 0.2775, 0, 0.3497], ["Ca", "4i", 0.0854, 0, 0.4219], ["Ca", "4i", 0.1629, 0, 0.9031], ["Ca", "4i", 0.355, 0, 0.8306], ["Ca", "4i", 0.4656, 0, 0.252], ["Mg", "2a", 0, 0, 0]]}}, "notes_on_the_results": {"notes": ["The magnetic order is undecided, since the lowest states are too close to rank with confidence. DFT often gives a metal weak moments that the real one lacks, so this one's may not be real."]}, "run_times": {"relaxation_and_ground_state": ["The learned potential PET-MAD, first guess at the structure, which DFT may not use (11 atoms): 10 s on 4 vCPUs (AMD EPYC).", "r²SCAN single point, 2 runs (11 atoms): 17 s (72 k-points, light settings) and 50 s (25 k-points, spin-polarised) on 4 vCPUs (AMD EPYC).", "r²SCAN single point, 8 runs (spin-polarised, light settings): from 15 s (11 atoms, 80 k-points) to 76 s (11 atoms, 72 k-points) on 16 vCPUs (AMD EPYC), summing to 4.6 min.", "r²SCAN relaxation, 5 runs (11 atoms): from 23 s (100 k-points, 7 steps) to 2.2 min (192 k-points, spin-polarised, 8 steps) on 16 vCPUs (AMD EPYC), summing to 5.2 min.", "r²SCAN single point with band energies (11 atoms, 192 k-points, bands at 156 k-points, spin-polarised): 66 s on 16 vCPUs (AMD EPYC).", "Together these used 3.0 vCPU-hours."]}}